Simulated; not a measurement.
{"formula": "Mg2Co3P", "space_group": "R-3m", "property": "Bader charges", "method": {"name": "r²SCAN, with Bader's analysis of the density", "program": "our DFT code", "known_error": "In our tests on over 100 crystals, our DFT code's and VASP's mean charges of an element differed by 0.01 e in the median, and by about 0.3 e at most, in perchlorates, where our DFT code's match a calculation with all the electrons."}, "notes": ["A Bader charge is not an oxidation state: in a salt it's usually smaller, and in an alloy it also counts how the atoms share the space.", "Our own script averages the atoms' charges, and gives any maximum of the density on a bond between two like atoms of a non-metal or metalloid to those atoms.", "Electrons between the atoms, as in an electride, count as an atom's unless the density has a maximum there.", "The remaining notes are on the crystal's structure and ground state.", "r²SCAN puts the magnetic metals Cr, Fe and Co too low in energy beside many of their compounds, so one that has been made can seem unstable, most of all where that element is among its competing phases.", "r²SCAN can give a metal moments that are too large, or that the real one lacks, and can choose the wrong order."], "values": {"mean_charges_e": {"Mg": 1.59, "Co": -0.71, "P": -1.06}, "mean_basin_volumes_Å3": {"Mg": 5.4, "Co": 15.7, "P": 17.4}}, "structure": {"cell": {"a": 4.912, "c": 10.821}, "sites": [["Mg", "6c", 0, 0, 0.3758], ["Co", "9d", 0.5, 0, 0.5], ["P", "3a", 0, 0, 0]], "relaxed_in": "r²SCAN", "starting_structure": "a calculated one from the Alexandria database"}, "ground_state": {"method": "r²SCAN", "program": "our DFT code", "energy_above_hull_meV_per_atom": 89, "magnetic_order": "ferromagnetic"}, "run_times": {"this_property": ["Our DFT code, r²SCAN single point with Bader charges (6 atoms, 1,400 k-points, spin-polarised): 63 s on 4 vCPUs (AMD EPYC)."]}}